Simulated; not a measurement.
{"formula": "ScCoGe", "space_group": "Pnma", "property": "shifts of the vibrations at Γ with pressure", "method": {"name": "harmonic modes at Γ, from force constants by displacements in r²SCAN, in cells with 2% less and more volume, with the shape and atoms relaxed, in the same magnetic order", "program": "The DFT code, with our own scripts for the modes and their slopes", "known_error": "In our only test on a metal, Sb, the slope was nearly twice the measured one, while in 14 insulators without moments, half of 62 measured slopes, all under 10 cm⁻¹ per GPa, were met within 0.4."}, "notes": ["A Grüneisen parameter is −d ln ν/d ln V, and a slope is that times the frequency over the bulk modulus, both at zero pressure and 0 K.", "In our tests, two codes' Grüneisen parameters differed by up to 0.15 for lines above 170 cm⁻¹, and mostly by up to 0.4 for those from 90 to 150, and none under 90 was compared. For a line near 90 cm⁻¹ that pressure softens fast, they were −5.9 and −4.4.", "In our tests on 20 non-magnetic metals in r²SCAN, 1.5 times the k-points along each axis changed the highest line's Grüneisen parameter by 3% or less in 18, and by 10 and 14% in the other two.", "The magnetic order lowers the symmetry, and so splits some lines. Their means are given.", "The k-points can move a metal's low modes far: in our tests a denser mesh raised one by half in one metal, and made a large imaginary one real in another.", "The remaining notes are on the crystal's structure and ground state.", "r²SCAN can give a metal moments that are too large, or that the real one lacks, and can choose the wrong order."], "caution": "Some of these results are doubtful; see the notes after them.", "structure": {"cell": {"a": 6.534, "b": 4.069, "c": 6.952}, "sites": [["Sc", "4c", 0.0096, 0.25, 0.2036], ["Co", "4c", 0.3468, 0.25, 0.9401], ["Ge", "4c", 0.2134, 0.25, 0.608]], "relaxed_in": "r²SCAN", "starting_structure": "a calculated one from the Materials Project"}, "values": {"highest_mode_slope_cm-1_per_GPa": 4.4, "highest_mode_gruneisen_parameter": 1.7, "least_gruneisen_parameter_of_modes_from_50_cm-1": 0.6, "modes": [{"frequency_cm-1": 111, "symmetry": "Ag", "allowed_in": "Raman", "gruneisen_parameter": 1.1, "slope_cm-1_per_GPa": 1.0, "kinetic_energy_and_motion": "Ge 65%, Co 22%"}, {"frequency_cm-1": 131, "symmetry": "B1g", "allowed_in": "Raman", "gruneisen_parameter": 0.6, "slope_cm-1_per_GPa": 0.7, "kinetic_energy_and_motion": "Ge 50%, Co 26%, Sc 24%"}, {"frequency_cm-1": 136, "symmetry": "B1u", "allowed_in": "infrared", "gruneisen_parameter": 0.8, "slope_cm-1_per_GPa": 0.9, "kinetic_energy_and_motion": "Ge 55%, Co 36%"}, {"frequency_cm-1": 138, "symmetry": "B3g", "allowed_in": "Raman", "gruneisen_parameter": 1.4, "slope_cm-1_per_GPa": 1.6, "kinetic_energy_and_motion": "Co 56%, Ge 40%"}, {"frequency_cm-1": 142, "symmetry": "Au", "allowed_in": "neither Raman nor infrared", "gruneisen_parameter": 1.4, "slope_cm-1_per_GPa": 1.7, "kinetic_energy_and_motion": "Co 59%, Ge 40%"}, {"frequency_cm-1": 146, "symmetry": "Ag", "allowed_in": "Raman", "gruneisen_parameter": 0.8, "slope_cm-1_per_GPa": 1.0, "kinetic_energy_and_motion": "Co 49%, Ge 44%"}, {"frequency_cm-1": 147, "symmetry": "B2g", "allowed_in": "Raman", "gruneisen_parameter": 0.9, "slope_cm-1_per_GPa": 1.2, "kinetic_energy_and_motion": "Ge 60%, Sc 22%, Co 18%"}, {"frequency_cm-1": 148, "symmetry": "B3u", "allowed_in": "infrared", "gruneisen_parameter": 0.9, "slope_cm-1_per_GPa": 1.1, "kinetic_energy_and_motion": "Sc 40%, Ge 30%, Co 29%"}, {"frequency_cm-1": 172, "symmetry": "B3u", "allowed_in": "infrared", "gruneisen_parameter": 2.17, "slope_cm-1_per_GPa": 3.2, "kinetic_energy_and_motion": "Sc 47%, Ge 42%"}, {"frequency_cm-1": 178, "symmetry": "Ag", "allowed_in": "Raman", "gruneisen_parameter": 1.55, "slope_cm-1_per_GPa": 2.4, "kinetic_energy_and_motion": "Sc 93%"}, {"frequency_cm-1": 190, "symmetry": "Ag", "allowed_in": "Raman", "gruneisen_parameter": 1.48, "slope_cm-1_per_GPa": 2.4, "kinetic_energy_and_motion": "Co 68%, Sc 24%; stretches Co–Ge"}, {"frequency_cm-1": 194, "symmetry": "B2g", "allowed_in": "Raman", "gruneisen_parameter": 1.2, "slope_cm-1_per_GPa": 2.0, "kinetic_energy_and_motion": "Co 49%, Ge 41%"}, {"frequency_cm-1": 194, "symmetry": "B1u", "allowed_in": "infrared", "gruneisen_parameter": 1.54, "slope_cm-1_per_GPa": 2.6, "kinetic_energy_and_motion": "Co 58%, Sc 39%"}, {"frequency_cm-1": 204, "symmetry": "B2g", "allowed_in": "Raman", "gruneisen_parameter": 1.73, "slope_cm-1_per_GPa": 3.1, "kinetic_energy_and_motion": "Co 93%; stretches Co–Ge"}, {"frequency_cm-1": 212, "symmetry": "B1u", "allowed_in": "infrared", "gruneisen_parameter": 1.81, "slope_cm-1_per_GPa": 3.3, "kinetic_energy_and_motion": "Ge 57%, Sc 30%; stretches Co–Ge"}, {"frequency_cm-1": 215, "symmetry": "B1g", "allowed_in": "Raman", "gruneisen_parameter": 1.5, "slope_cm-1_per_GPa": 2.8, "kinetic_energy_and_motion": "Co 60%, Sc 38%; stretches Co–Ge"}, {"frequency_cm-1": 217, "symmetry": "Au", "allowed_in": "neither Raman nor infrared", "gruneisen_parameter": 1.54, "slope_cm-1_per_GPa": 2.9, "kinetic_energy_and_motion": "Sc 97%"}, {"frequency_cm-1": 219, "symmetry": "B2g", "allowed_in": "Raman", "gruneisen_parameter": 1.95, "slope_cm-1_per_GPa": 3.7, "kinetic_energy_and_motion": "Ge 55%, Co 32%; stretches Co–Ge"}, {"frequency_cm-1": 220, "symmetry": "B3u", "allowed_in": "infrared", "gruneisen_parameter": 1.64, "slope_cm-1_per_GPa": 3.1, "kinetic_energy_and_motion": "Co 52%, Sc 26%, Ge 22%"}, {"frequency_cm-1": 224, "symmetry": "B2u", "allowed_in": "infrared", "gruneisen_parameter": 1.53, "slope_cm-1_per_GPa": 3.0, "kinetic_energy_and_motion": "Co 52%, Sc 47%"}, {"frequency_cm-1": 228, "symmetry": "B3g", "allowed_in": "Raman", "gruneisen_parameter": 1.53, "slope_cm-1_per_GPa": 3.0, "kinetic_energy_and_motion": "Sc 91%"}, {"frequency_cm-1": 230, "symmetry": "B3u", "allowed_in": "infrared", "gruneisen_parameter": 1.59, "slope_cm-1_per_GPa": 3.2, "kinetic_energy_and_motion": "Co 57%, Sc 25%, Ge 19%; stretches Co–Ge"}, {"frequency_cm-1": 231, "symmetry": "Ag", "allowed_in": "Raman", "gruneisen_parameter": 1.91, "slope_cm-1_per_GPa": 3.8, "kinetic_energy_and_motion": "Ge 40%, Co 40%, Sc 20%; stretches Co–Ge"}, {"frequency_cm-1": 241, "symmetry": "B2g", "allowed_in": "Raman", "gruneisen_parameter": 1.53, "slope_cm-1_per_GPa": 3.2, "kinetic_energy_and_motion": "Sc 69%, Ge 24%"}, {"frequency_cm-1": 244, "symmetry": "B1u", "allowed_in": "infrared", "gruneisen_parameter": 1.73, "slope_cm-1_per_GPa": 3.7, "kinetic_energy_and_motion": "Sc 53%, Co 37%; stretches Co–Ge"}, {"frequency_cm-1": 252, "symmetry": "B3u", "allowed_in": "infrared", "gruneisen_parameter": 1.45, "slope_cm-1_per_GPa": 3.2, "kinetic_energy_and_motion": "Ge 46%, Sc 37%, Co 17%; stretches Co–Ge"}, {"frequency_cm-1": 259, "symmetry": "B2g", "allowed_in": "Raman", "gruneisen_parameter": 1.67, "slope_cm-1_per_GPa": 3.8, "kinetic_energy_and_motion": "Sc 84%, Ge 16%"}, {"frequency_cm-1": 260, "symmetry": "Ag", "allowed_in": "Raman", "gruneisen_parameter": 1.75, "slope_cm-1_per_GPa": 3.9, "kinetic_energy_and_motion": "Sc 42%, Ge 41%, Co 17%; stretches Co–Ge"}, {"frequency_cm-1": 264, "symmetry": "Au", "allowed_in": "neither Raman nor infrared", "gruneisen_parameter": 1.53, "slope_cm-1_per_GPa": 3.5, "kinetic_energy_and_motion": "Ge 57%, Co 41%; stretches Co–Ge"}, {"frequency_cm-1": 267, "symmetry": "B1u", "allowed_in": "infrared", "gruneisen_parameter": 1.54, "slope_cm-1_per_GPa": 3.6, "kinetic_energy_and_motion": "Sc 44%, Ge 33%, Co 23%; stretches Co–Ge"}, {"frequency_cm-1": 268, "symmetry": "B3g", "allowed_in": "Raman", "gruneisen_parameter": 1.53, "slope_cm-1_per_GPa": 3.5, "kinetic_energy_and_motion": "Ge 51%, Co 44%; stretches Co–Ge"}, {"frequency_cm-1": 280, "symmetry": "B2u", "allowed_in": "infrared", "gruneisen_parameter": 1.58, "slope_cm-1_per_GPa": 3.8, "kinetic_energy_and_motion": "Ge 58%, Sc 27%, Co 15%; stretches Co–Ge"}, {"frequency_cm-1": 296, "symmetry": "B1g", "allowed_in": "Raman", "gruneisen_parameter": 1.7, "slope_cm-1_per_GPa": 4.4, "kinetic_energy_and_motion": "Ge 48%, Sc 38%; stretches Co–Ge"}], "bulk_modulus_GPa": 115, "percent_change_of_axes_for_1_percent_of_volume": {"a": 0.42, "b": 0.29, "c": 0.29}}, "ground_state": {"method": "r²SCAN", "program": "dft", "energy_above_hull_meV_per_atom": 0, "magnetic_order": "antiferromagnetic"}, "notes_on_the_results": {"notes": ["If it's really a metal, free electrons largely hide the infrared lines.", "A separate calculation of its harmonic spectrum, by frozen waves, found no imaginary mode at its own wavevectors.", "The remaining notes are on the crystal's structure and ground state.", "Learned potentials relaxed some other structures of this formula and put them higher, and DFT didn't calculate them, so one may still be lower.", "In its magnetic order, a distortion strains the crystal by up to 0.4% and shifts atoms by up to 0.01 Å, which is averaged out in the structure that is given."]}, "run_times": {"this_property": ["r²SCAN relaxation in a fixed cell, 7 runs (24 atoms, 240 k-points, spin-polarised): from 1.8 min (2 steps) to 3.4 min (4 steps) on 16 vCPUs (AMD EPYC), summing to 17 min.", "r²SCAN finite-difference Γ-point phonons with their ground state, 3 runs (24 atoms, 240 k-points, spin-polarised): 4.8 to 5.2 h each on 16 vCPUs (Intel Xeon), summing to 15 h.", "Together these used 243 vCPU-hours."]}}